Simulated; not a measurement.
{"formula": "FeTa3(PO4)6", "space_group": "R3", "property": "relaxed structure and formation energy", "method": {"name": "r²SCAN+U (U = 2.5 eV on Fe)", "program": "dft", "known_error": "On oxides and halides with a U in our tests, it missed measured formation enthalpies by 0.03 eV per atom and volumes by 1% on average. Its competing phases and elements may have used any of our builds. Put on one zero, their energies agreed within 0.13 meV per atom in nine of ten, but about one magnetic run in fifty ended in another state."}, "notes": ["A learned potential took the relaxation's first steps, and DFT finished it. No distortion of lower symmetry was looked for, except any that an order of spins or orbitals brings, so the crystal may be unstable against one.", "The values with spin–orbit coupling rest on a further run, with no atom moved and the spins started along c. All the others leave it out.", "The hull is built from a list of measured and predicted phases of these elements, in the same method. Most of those were relaxed by a learned potential and then loosely by DFT, which in a few left the potential's cell as it was.", "The energies of the metals with a U, and of O₂, F₂ and Cl₂, each have a shift that is fitted to measured formation enthalpies.", "A label such as Ta1 counts that element's sites, in the structure's order.", "The formation energy is relative to Fe's fitted energy, bcc Ta, black P (measured enthalpies usually start from red P or else from white P, which lies higher) and O₂'s fitted energy.", "Our list of phases has no other structure of this formula, so none was compared.", "In our tests on oxides, the gap in r²SCAN with a U missed measured ones by 0.5 eV on average, and was about as often too wide as too narrow.", "r²SCAN+U can choose the wrong magnetic order, or give one to a crystal that really has none."], "caution": "Some of these results are doubtful; see the notes after them.", "structure": {"cell": {"a": 8.631, "c": 22.273}, "sites": [["Fe", "3a", 0, 0, 0.001], ["Ta", "3a", 0, 0, 0.2174], ["Ta", "3a", 0, 0, 0.5004], ["Ta", "3a", 0, 0, 0.7157], ["P", "9b", 0.0029, 0.2803, 0.1065], ["P", "9b", 0.0039, 0.717, 0.6092], ["O", "9b", 0.0119, 0.8229, 0.5525], ["O", "9b", 0.0169, 0.824, 0.2669], ["O", "9b", 0.0473, 0.2086, 0.7636], ["O", "9b", 0.0537, 0.21, 0.0534], ["O", "9b", 0.1512, 0.4749, 0.1185], ["O", "9b", 0.1756, 0.7179, 0.6171], ["O", "9b", 0.1614, 0.4717, 0.8309], ["O", "9b", 0.1753, 0.711, 0.3296]], "relaxed_in": "r²SCAN+U (U = 2.5 eV on Fe)", "before_relaxation": {"source": "a guess, made by putting other elements into another crystal's structure, and relaxing or resizing it with learned potentials", "space_group": "R3", "cell": {"a": 8.678, "c": 22.151}, "sites": [["Fe", "3a", 0, 0, 0], ["Ta", "3a", 0, 0, 0.2166], ["Ta", "3a", 0, 0, 0.5004], ["Ta", "3a", 0, 0, 0.716], ["P", "9b", 0.0013, 0.2791, 0.1062], ["P", "9b", 0.0035, 0.7169, 0.6089], ["O", "9b", 0.024, 0.8307, 0.5531], ["O", "9b", 0.031, 0.8309, 0.2651], ["O", "9b", 0.0361, 0.2038, 0.7642], ["O", "9b", 0.0439, 0.2058, 0.0523], ["O", "9b", 0.157, 0.4679, 0.1192], ["O", "9b", 0.1656, 0.7024, 0.6171], ["O", "9b", 0.1677, 0.4682, 0.8298], ["O", "9b", 0.1724, 0.7065, 0.3298]]}}, "values": {"formation_energy_eV_per_atom": -2.709, "energy_above_hull_meV_per_atom": 0, "band_gap_eV": 3.37, "gap_is_direct": false, "least_direct_gap_eV": 3.4, "density_g_per_cm3": 4.05, "volume_Å3_per_atom": 14.09, "magnetic_order": "ferromagnetic", "kind_of_order_is_decided_in_this_method": false, "net_moment_μB_per_formula_unit": 5.0, "formation_energy_with_spin_orbit_eV_per_atom": -2.707, "band_gap_with_spin_orbit_eV": 3.35, "dimensions_of_bonding": 3, "is_polar": true, "nearest_neighbours_Å": {"P–O": 1.49, "Ta–O": 1.94, "Fe–O": 1.98}, "neighbours": {"Fe": "6 O (3 at 1.98 and 3 at 2.01 Å) [FeO₆ octahedron]", "Ta1, Ta2 and Ta3": "6 O at 1.94 to 1.98 Å [TaO₆ octahedron]", "P1 and P2": "4 O at 1.49 to 1.55 Å", "O1, O2, O3, O5, O7 and O8": "1 P at 1.54 to 1.55 Å and 1 Ta at 1.94 to 1.98 Å (P–O–Ta 152 to 161°)", "O4 and O6": "1 P at 1.49 Å and 1 Fe at 1.98 to 2.01 Å (P–O–Fe 148 to 149°)"}, "lowest_mixture_of_other_formulas": [{"formula": "TaO(PO4)", "space_group": "Pnma", "share_of_atoms": 0.618, "formation_energy_eV_per_atom": -2.917, "structure_is_from": "the Materials Project"}, {"formula": "FeP3O9", "space_group": "Cc", "share_of_atoms": 0.382, "formation_energy_eV_per_atom": -2.302, "structure_is_from": "the Materials Project"}], "energy_above_that_mixture_meV_per_atom": -27}, "notes_on_the_results": {"notes": ["Another state ties with parallel spins, which are shown by convention.", "Through its 6 O, Fe shares corners with 6 P. Through its 6 O, each Ta shares corners with 6 P. Through its 4 O, each P shares corners with 1 Fe and 3 Ta.", "The relaxed crystal is itself among the listed phases, one built by analogy with a form of FeNb₃P₆O₂₄.", "The magnetic order is undecided, since the lowest states are too close to rank with confidence. The spins lie 8.6 Å or more apart and hardly couple, so they would be paramagnetic at all but the lowest temperatures.", "Occupations of the d shells' natural orbitals, out of 1 for each spin, with U = 2.5 eV on Fe: Fe, majority 0.99 × 5 and minority 0.20 × 2, 0.09, 0.08 × 2.", "The band gap runs from the top of the valence bands at a point near k = (0.07, 0, 0.67) in the majority spin to the bottom of the conduction bands at the zone-boundary point k = (0, 0, 1.5) in the other. At their nearest, the two edges' k-points lie 0.24 Å⁻¹ apart. The least direct gap within one spin lies at the zone-boundary point k = (0, 0.5, 1). Here k is in the reciprocal axes of the conventional cell."]}, "run_times": {"relaxation_and_ground_state": ["The learned potential PET-OMat, first guess at the structure, which DFT may not use (34 atoms): 15 s on 4 vCPUs (AMD EPYC).", "r²SCAN+U single point, 9 runs (spin-polarised): from 12 s (34 atoms, 25 k-points) to 63 s (68 atoms, 49 k-points) on 16 vCPUs (AMD EPYC), summing to 4.4 min.", "r²SCAN+U relaxation (34 atoms, 25 k-points, spin-polarised, 7 steps): 31 s on 16 vCPUs (AMD EPYC).", "r²SCAN+U single point (34 atoms, 25 k-points, light settings): 42 s on 4 vCPUs (AMD EPYC).", "r²SCAN+U single point with band energies, 3 runs (34 atoms, spin-polarised): from 20 s (16 k-points, bands at 15 k-points) to 59 s (98 k-points, bands at 44 k-points) on 16 vCPUs (AMD EPYC), summing to 2.2 min.", "r²SCAN+U+SOC single point with band energies (34 atoms, 16 k-points, bands at 15 k-points): 2.9 min on 16 vCPUs (AMD EPYC).", "Together these used 2.7 vCPU-hours."]}}